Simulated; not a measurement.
{"material": "amorphous Sn₅₆Ga₂₂Zn₁₃In₉ oxide", "family": "amorphous oxide semiconductors", "design": {"base": "Sn", "second": "Zn", "second_percent": 13, "third": "In", "third_percent": 9, "fourth": "Ga", "fourth_percent": 22}, "nominal_atomic_percent": {"Ga": 8.1, "In": 3.31, "O": 63.17, "Sn": 20.63, "Zn": 4.79}, "method": "One cell of this glass, which learned potentials quenched from the melt and DFT then relaxed. One cell's values scatter about the glass's. Springs kept the hot anions from pairing. So fast a quench leaves more disorder than a real glass has, and the composition may really crystallise or unmix. VASP then calculated the cells in r²SCAN+rVV10 at one k-point, without spin. A cell counts as relaxed if no force is over 0.15 eV/Å. A learned potential proposes how the ions follow a strain or a field, and directions in which it slides are pinned. That can leave one cell's modulus a fifth too high. The moduli are Voigt's averages, an upper bound. Neighbours are counted within 1.32 times the cation's usual distance to its three nearest anions, and their means are over the cations. The mean bond length averages each kind of bond's median. The formation energy is from the elements' crystals and molecules, whose runs had their own cutoff and k-meshes, with no correction. The electrons' responses are plain r²SCAN's. ε∞ is from our DFT code, by perturbation theory on a 3×3×3 mesh, with the cells as VASP had relaxed them. The ions' part of κ is VASP's, with Born charges from a finite field at one k-point. The spectrum is VASP's, of independent electrons on a 3×3×3 mesh, with the empty bands raised by HSE06's shift. Tauc's line is fitted where α is 30,000 to 200,000 per cm, and no gap is given where it ends well below the cells' lowest transitions. The index is at 633 nm, from our DFT code's ε∞, with that spectrum's dispersion.", "check_against_measurements": {"summary": "Against measurements on dense films and bulk glasses of oxides and oxynitrides, this method's mean error, and its root-mean-square error in a change, were: density 1% low and 5% (45 cases); Young's modulus 18% low and 21% (29 cases); index 1% high and 3% (34 cases); dielectric constant κ 3% low and 37% (76 cases); Tauc gap 13% low and 23% (31 cases, and 1 with no value). Over amorphous materials of all sorts, they were 1% high and 2% for 50 bond lengths, and 1% high and 13% for 53 coordination numbers. No formation energy or thermal conductivity was compared. Those cases had ε∞ from VASP's finite field at one k-point, so the index and κ with our DFT code's ε∞ haven't been compared with measurements.", "properties": {"density": {"bar": "met", "least_change_taken_as_resolved": "12%"}, "Young's modulus": {"bar": "missed, with an error in a change of 21% (23% among films), against a bar of 11% and 64% for predicting no change", "least_change_taken_as_resolved": "26%"}, "refractive index": {"bar": "missed, with an error in a change of 4.1% among films, against a bar of 3.5% and 19% for predicting no change", "least_change_taken_as_resolved": "7%"}, "dielectric constant κ": {"bar": "missed, with an error in a change of 37% (45% among films), against a bar of 15% and 90% for predicting no change", "least_change_taken_as_resolved": "57%"}, "mean bond length": {"bar": "missed, with an error in a change of 2.7% among films, against a bar of 2% and 22% for predicting no change", "least_change_taken_as_resolved": "4%"}, "mean coordination number": {"bar": "missed, with an error in a change of 13% (15% among films), against a bar of 10% and 69% for predicting no change", "least_change_taken_as_resolved": "17%"}}}, "atoms_in_the_cell": {"Ga": 9, "In": 3, "O": 65, "Sn": 21, "Zn": 5}, "density_g_per_cm3": 6.364, "youngs_modulus_gpa": 125.276, "mean_coordination": 5.579, "mean_bond_length_angstrom": 2.04, "formation_energy_ev_per_atom": -1.775, "static_dielectric_constant": 14.611, "refractive_index": 2.132, "bulk_modulus_gpa": 95.781, "shear_modulus_gpa": 48.859, "electronic_dielectric_constant": 4.307, "hse06_gap_between_levels_at_gamma_ev": 2.291, "failures": [], "structure_from_the_learned_potential": {"cubic_cell_side_angstrom": 10.826, "positions_angstrom": {"Ga": [[0.72, 10.157, 0.863], [2.82, 0.882, 2.857], [8.891, 2.305, 7.778], [3.34, 4.166, 1.886], [1.368, 2.341, 7.704], [10.114, 4.947, 7.669], [3.551, 7.88, 9.19], [1.652, 3.217, 4.795], [5.676, 1.982, 8.723]], "In": [[5.65, 10.09, 2.734], [10.506, 4.673, 1.795], [8.547, 7.263, 2.331]], "O": [[9.755, 8.676, 1.167], [1.906, 9.998, 6.085], [0.285, 2.695, 1.728], [2.4, 2.155, 6.187], [0.433, 1.778, 4.691], [0.402, 6.654, 2.385], [4.029, 1.259, 8.045], [1.541, 0.766, 10.746], [9.782, 10.484, 4.163], [10.435, 9.154, 6.995], [6.077, 5.005, 5.002], [6.618, 7.898, 4.878], [6.66, 3.057, 10.266], [8.601, 3.785, 1.263], [0.715, 0.611, 7.75], [5.437, 3.77, 7.953], [2.342, 7.737, 7.764], [5.93, 3.197, 2.806], [8.312, 9.31, 9.79], [5.329, 2.099, 5.458], [5.156, 1.035, 10.232], [0.242, 9.405, 9.858], [6.285, 5.696, 10.166], [9.733, 6.811, 8.412], [7.965, 3.225, 6.196], [4.521, 9.599, 6.391], [1.157, 0.29, 2.578], [1.133, 5.193, 7.704], [2.046, 5.088, 0.983], [9.04, 0.819, 6.506], [7.697, 9.125, 6.926], [7.652, 9.14, 2.596], [3.553, 10.803, 4.321], [9.35, 1.65, 9.456], [4.232, 3.48, 0.496], [7.061, 0.739, 1.649], [1.786, 2.959, 9.385], [5.344, 7.943, 8.793], [8.546, 2.203, 3.73], [4.298, 7.046, 5.882], [9.063, 5.488, 3.273], [3.095, 4.442, 5.539], [8.421, 4.332, 8.43], [9.468, 7.86, 4.648], [4.352, 0.735, 1.906], [0.951, 6.854, 10.294], [4.079, 5.303, 3.155], [2.939, 9.631, 9.284], [2.042, 9.044, 1.517], [2.984, 2.82, 3.308], [6.074, 9.272, 0.639], [8.708, 6.433, 0.257], [4.255, 8.347, 3.387], [3.381, 5.596, 8.833], [3.804, 7.218, 0.156], [6.422, 6.653, 2.069], [6.642, 10.694, 4.605], [1.74, 7.121, 5.145], [0.68, 4.489, 3.94], [7.219, 6.577, 7.164], [10.538, 3.14, 7.324], [10.576, 4.278, 10.352], [7.093, 1.278, 7.805], [9.736, 5.767, 6.069], [9.854, 0.454, 1.086]], "Sn": [[9.852, 7.833, 10.126], [5.426, 6.711, 3.838], [10.221, 1.29, 2.987], [0.069, 2.131, 10.586], [3.14, 8.761, 5.046], [1.968, 7.177, 1.187], [4.678, 3.678, 4.388], [3.906, 0.748, 6.176], [8.141, 10.102, 0.825], [6.856, 4.67, 6.931], [9.059, 7.629, 6.678], [1.298, 9.502, 8.149], [10.814, 0.091, 5.83], [7.99, 4.59, 10.417], [5.907, 8.156, 6.824], [2.701, 6.016, 6.728], [5.711, 2.092, 1.018], [5.847, 7.409, 0.173], [1.595, 4.981, 9.688], [7.444, 1.498, 5.313], [10.778, 6.293, 4.383]], "Zn": [[4.806, 4.52, 9.695], [7.794, 3.874, 3.03], [8.133, 9.406, 4.468], [3.344, 0.56, 9.973], [8.117, 10.496, 8.271]]}}, "structure_relaxed_by_dft": {"cubic_cell_side_angstrom": 10.803, "positions_angstrom": {"Ga": [[0.7, 10.114, 0.875], [2.793, 0.868, 2.826], [8.882, 2.313, 7.754], [3.307, 4.134, 1.883], [1.41, 2.331, 7.698], [10.101, 4.934, 7.67], [3.528, 7.81, 9.172], [1.638, 3.208, 4.78], [5.651, 1.984, 8.693]], "In": [[5.62, 10.081, 2.739], [10.481, 4.667, 1.785], [8.54, 7.269, 2.349]], "O": [[9.751, 8.684, 1.179], [1.903, 9.987, 6.057], [0.3, 2.693, 1.722], [2.4, 2.127, 6.149], [0.402, 1.787, 4.683], [0.388, 6.656, 2.379], [3.992, 1.253, 8.029], [1.542, 0.756, 10.739], [9.747, 10.46, 4.155], [10.417, 9.129, 6.984], [6.071, 4.994, 4.974], [6.597, 7.891, 4.866], [6.646, 3.061, 10.23], [8.587, 3.75, 1.265], [0.723, 0.609, 7.744], [5.402, 3.78, 7.917], [2.321, 7.73, 7.716], [5.902, 3.194, 2.792], [8.291, 9.283, 9.771], [5.316, 2.103, 5.444], [5.166, 1.011, 10.201], [0.242, 9.39, 9.84], [6.31, 5.697, 10.14], [9.708, 6.791, 8.409], [7.963, 3.232, 6.161], [4.503, 9.569, 6.378], [1.125, 0.264, 2.597], [1.15, 5.177, 7.696], [2.009, 5.058, 0.985], [9.026, 0.809, 6.498], [7.685, 9.114, 6.918], [7.63, 9.138, 2.599], [3.562, 10.771, 4.287], [9.315, 1.612, 9.427], [4.219, 3.479, 0.483], [7.044, 0.758, 1.654], [1.807, 2.961, 9.388], [5.334, 7.92, 8.782], [8.506, 2.194, 3.716], [4.297, 7.02, 5.872], [9.027, 5.476, 3.275], [3.087, 4.426, 5.533], [8.397, 4.312, 8.405], [9.447, 7.845, 4.638], [4.328, 0.737, 1.874], [0.975, 6.854, 10.284], [4.054, 5.3, 3.138], [2.941, 9.58, 9.286], [2.057, 9.027, 1.524], [2.967, 2.803, 3.301], [6.054, 9.269, 0.637], [8.74, 6.404, 0.29], [4.228, 8.311, 3.366], [3.388, 5.632, 8.825], [3.812, 7.176, 0.189], [6.42, 6.641, 2.06], [6.594, 10.675, 4.611], [1.733, 7.102, 5.115], [0.688, 4.489, 3.913], [7.208, 6.565, 7.14], [10.542, 3.127, 7.315], [10.527, 4.264, 10.295], [7.068, 1.285, 7.76], [9.733, 5.755, 6.064], [9.813, 0.476, 1.072]], "Sn": [[9.841, 7.819, 10.117], [5.418, 6.695, 3.822], [10.178, 1.293, 2.977], [0.061, 2.111, 10.563], [3.124, 8.738, 5.025], [1.989, 7.155, 1.219], [4.66, 3.672, 4.372], [3.91, 0.738, 6.152], [8.11, 10.091, 0.828], [6.842, 4.661, 6.904], [9.046, 7.614, 6.67], [1.304, 9.488, 8.139], [10.795, 0.089, 5.814], [8.002, 4.579, 10.397], [5.896, 8.146, 6.82], [2.693, 6.008, 6.702], [5.7, 2.095, 1.002], [5.843, 7.408, 0.162], [1.6, 4.974, 9.68], [7.426, 1.493, 5.309], [10.748, 6.278, 4.37]], "Zn": [[4.816, 4.527, 9.682], [7.765, 3.884, 3.033], [8.096, 9.397, 4.484], [3.349, 0.529, 9.971], [8.139, 10.499, 8.261]]}}, "run_times": ["r²SCAN response to a field in our DFT code, 4 runs (98 to 103 atoms): 29 to 35 s each on one H100."]}